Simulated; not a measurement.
{"step": "the O vacancy + H₂ → 2 H on its cations", "site": "a vacancy of O", "place": "3.8 Å into the ZnO from interface 1, ZnO(11-20) under amorphous Al₂O₃", "stack": "amorphous Al₂O₃ on ZnO(11-20)", "series": ["the reactions of one O vacancy (at O96, a vacancy of O) in a stack of amorphous Al₂O₃ on ZnO(11-20), by the reagent", "the step the O vacancy + H₂ → 2 H on its cations, at the O vacancy of ZnO in a stack of amorphous Al₂O₃ on ZnO(11-20), by its depth at interface 1, ZnO(11-20) under amorphous Al₂O₃"], "model": "The clean cell has 253 atoms and is 11.2 × 10.4 Å in the plane. It repeats 13 Å of ZnO and 12 Å of amorphous Al₂O₃, with no vacuum. The periodic stack has 13 Å of ZnO(11-20), at its own lattice, and 12 Å of amorphous Al₂O₃, with two abrupt interfaces and no hydrogen. The glass was melted and quenched between the crystal's faces, with springs to keep the crystal whole, on the learned potential NEP89, and then annealed on the learned potential PET-MAD, while a restraint kept the layers from polarising along the normal. This one was chosen from 8 that r²SCAN relaxed, by their energies, gaps, built-in fields and odd coordinations. r²SCAN aged it by keeping whichever of 210 local disturbances lowered it without ordering the glass further, and relaxed its atoms and its period. One that lowered it by 0.3 eV, at rough settings, wasn't kept. It is one model of many possible local structures. The disorder of so small a cell leaves a built-in field of about 0.7 V/nm in the film, in HSE06, which shifts its levels with depth.", "method": "Plane-wave PAW DFT in our DFT code, with waves that fade out about a cutoff of 510 eV and end at 561, the one k-point (¼, ¼, ¼) and 0.01 eV of Gaussian smearing. A model of springs sketched routes for this step, with its possible partners and the sides from which they meet. A learned potential followed those, and proposed 2 routes. The meta-GGA r²SCAN took a single point at each one's top, and relaxed the ends of each, with all atoms free in a fixed lattice. It ran a climbing-image nudged elastic band of five inner images on 1 of them. The screened hybrid HSE06 then relaxed that route's ends and band again. The values in the double range-separated hybrid HISS are single points on HSE06's structures. The values in r²SCAN+rVV10 and the GGA RPBE are single points on r²SCAN's structures. The periodic images of each stage's fitted dipole are removed by this study's own model of layered dielectrics. Every functional's start, top and end were solved with a search for lower electronic states. This is one step at one site of one model, and another mechanism can be lower. The energies have no vibrations, tunnelling or temperature.", "known_errors": "Against 10 measured activation energies of H₂'s reaction with dangling bonds and of the H's loss, with zero-point terms, HSE06 was 0.35 eV off on average (16% of their size). That missed our marks, but beat predicting no change between like cases. The others' mean misses were: HISS 0.36 eV (17%), r²SCAN 0.39 eV (18%). At the Si and Ge of a channel, its barriers counted from H₂ in the gas were on average 0.33 eV too low (21%), and its energies to free an H atom 0.48 eV too high (18%). Some of the measured barriers count from H₂ dissolved in the oxide, which could move that first error by 0.1 eV (6%) either way. Those are all in Si, SiGe, SiC or SiO₂, and no other material's, passivant's or step's energy was checked. In 162 cases drawn at random, a wider search from another seed found a top over 0.1 eV lower in r²SCAN for 11, by up to 1.05 eV (65% of its barrier). In 124 cases, VASP's r²SCAN barrier on the same structures differed by 0.01 eV on average (0.9%). A site alone was relaxed once from the clean stack's structure, with no search for lower forms. ", "notes": ["The two paths differ in whether Zn42–Zn52 changes, so some of the functionals' spread may come from that."], "conventions": "The reaction energy is the end's less the start's. Each is this route's own local minimum, with the reactants or the products side by side, and their lowest form can lie well under it. Atoms keep their numbers in the clean stack, but for added ones and the site's own H, which follow those, and z runs across the layers. Each near atom is given in one periodic image, so a bond may cross the cell's edge. An IAO charge is an atom's charge in our DFT code's intrinsic atomic orbitals.", "bonds_in_HSE06": {"broken": ["Zn42–Zn48", "Zn48–Zn52", "H254–H255"], "formed": ["Zn34–H254", "Zn42–H254", "Zn48–H255", "Zn52–H255"]}, "barrier_eV": {"HSE06": 0.35, "HISS": 0.38, "r²SCAN": 0.24, "r²SCAN+rVV10": 0.25, "RPBE": 0.36}, "reverse_barrier_eV": {"HSE06": 1.69, "HISS": 1.91, "r²SCAN": 1.56, "r²SCAN+rVV10": 1.54, "RPBE": 1.33}, "reaction_energy_eV": {"HSE06": -1.34, "HISS": -1.53, "r²SCAN": -1.31, "r²SCAN+rVV10": -1.29, "RPBE": -0.97}, "eV over the neutral site alone and H₂ in the gas": {"start": {"HSE06": 1.86, "HISS": 1.83, "r²SCAN": 1.76, "r²SCAN+rVV10": 1.66, "RPBE": 2.32}, "top": {"HSE06": 2.21, "HISS": 2.21, "r²SCAN": 2.01, "r²SCAN+rVV10": 1.9, "RPBE": 2.69}, "end": {"HSE06": 0.52, "HISS": 0.3, "r²SCAN": 0.45, "r²SCAN+rVV10": 0.36, "RPBE": 1.35}}, "agreement_of_the_functionals": {"spread_of_the_barrier": "0.14 eV, or 40% of HSE06's barrier", "all_give_the_reaction_energy_one_sign": true}, "paths": {"HSE06": {"distance_along_it_angstrom": [0.0, 0.75, 1.6, 2.38, 3.13, 3.91, 4.55], "uncorrected_energy_eV": [0.0, 0.07, 0.15, 0.35, -0.77, -1.28, -1.34], "lengths_angstrom": {"Zn34–H254": [2.2, 2.08, 1.96, 1.82, 1.7, 1.64, 1.65], "Zn42–Zn48": [2.85, 2.94, 3.31, 3.4, 3.36, 3.4, 3.29], "Zn42–H254": [2.24, 2.2, 2.07, 1.94, 1.75, 1.67, 1.71], "Zn48–Zn52": [2.68, 2.62, 2.58, 2.64, 2.84, 3.18, 3.17], "Zn48–H255": [3.18, 2.77, 2.45, 2.05, 1.71, 1.71, 1.77], "Zn52–H254": [3.59, 3.39, 3.16, 2.89, 3.04, 3.01, 2.88], "Zn52–H255": [3.41, 2.86, 2.47, 2.07, 1.68, 1.65, 1.65], "H254–H255": [0.75, 0.76, 0.78, 0.97, 1.75, 2.13, 2.13]}}, "r²SCAN": {"distance_along_it_angstrom": [0.0, 0.82, 1.51, 2.3, 3.09, 3.71, 4.43], "uncorrected_energy_eV": [0.0, 0.05, 0.1, 0.24, -0.8, -1.22, -1.32], "lengths_angstrom": {"Zn34–H254": [2.2, 1.99, 1.97, 1.82, 1.69, 1.64, 1.64], "Zn42–Zn48": [2.77, 2.91, 3.29, 3.41, 3.35, 3.39, 3.31], "Zn42–Zn52": [2.8, 2.96, 3.35, 3.48, 3.43, 3.49, 3.45], "Zn42–H254": [2.23, 2.18, 2.09, 1.94, 1.73, 1.67, 1.68], "Zn48–Zn52": [2.61, 2.56, 2.53, 2.58, 2.81, 3.12, 3.15], "Zn48–H255": [3.06, 2.65, 2.42, 2.03, 1.68, 1.68, 1.73], "Zn52–H254": [3.51, 3.33, 3.15, 2.88, 3.06, 3.06, 2.87], "Zn52–H255": [3.26, 2.7, 2.46, 2.07, 1.67, 1.62, 1.63], "H254–H255": [0.75, 0.77, 0.79, 0.96, 1.78, 2.1, 2.14]}}}, "hydrogen's_vibrations_in_r²SCAN": {"moving_atoms_with_all_others_held": ["H254", "H255"], "harmonic_modes_per_cm": {"start": [442, 509, 567, 750, 1023, 4195], "top": ["453i", 528, 801, 1011, 1205, 1534], "end": [483, 580, 804, 984, 1623, 1770], "H₂ in the gas": [4437]}, "zero_point_energy_to_add_eV": {"barrier": {"H": -0.149, "D": -0.106}, "top_over_H₂_in_the_gas": {"H": 0.04, "D": 0.03}, "reverse_barrier": {"H": -0.072, "D": -0.051}, "reaction_energy": {"H": -0.077, "D": -0.054}}}, "rates": {"about": "Estimates as (kT/h) exp(−barrier/kT), with any zero-point term above, and with no entropy or tunnelling. They are for atoms that already lie as at that end, so the supply of a reactant isn't in them. A barrier under 0.15 eV has none, nor has a path with no top between its ends, or an end that is held or that lies over a dip. The isotope ratio is from the harmonic partition functions of the modes above. An error of 0.1 eV is a factor of 18 at 125 °C, and of 6 at 400 °C.", "forward at 125 °C": {"log10_per_second": {"HSE06": 10.4, "HISS": 10.0, "RPBE": 10.2}, "spread_in_decades": 0.4, "rate_over_that_with_D_for_every_moving_H": 4.6}, "forward at 400 °C": {"log10_per_second": {"HSE06": 11.6, "HISS": 11.4, "RPBE": 11.6}, "spread_in_decades": 0.2, "rate_over_that_with_D_for_every_moving_H": 2.8}, "reverse at 125 °C": {"log10_per_second": {"HSE06": -7.6, "HISS": -10.3, "r²SCAN": -5.9, "r²SCAN+rVV10": -5.7, "RPBE": -3.0}, "spread_in_decades": 7.3, "rate_over_that_with_D_for_every_moving_H": 2.1}, "reverse at 400 °C": {"log10_per_second": {"HSE06": 1.0, "HISS": -0.6, "r²SCAN": 2.0, "r²SCAN+rVV10": 2.2, "RPBE": 3.7}, "spread_in_decades": 4.3, "rate_over_that_with_D_for_every_moving_H": 1.7}}, "electrons_in_HSE06": {"gap of ZnO, eV": 2.52, "start": {"iao_charges": {"H254": 0.01, "H255": -0.1, "Zn52": 0.97, "Zn42": 1.22, "Zn48": 1.06, "Zn34": 1.39}, "localised orbitals over the valence edge of ZnO": [{"eV": 0.88, "spin": "both", "filling": 1.0, "largest_shares": {"Zn52": 0.2, "Zn48": 0.17, "Zn42": 0.12, "O98": 0.05}}]}, "top": {"iao_charges": {"H254": -0.37, "H255": -0.22, "Zn52": 1.05, "Zn42": 1.45, "Zn48": 1.14, "Zn34": 1.44}, "localised orbitals over the valence edge of ZnO": [{"eV": 1.77, "spin": "both", "filling": 1.0, "largest_shares": {"Zn52": 0.17, "H254": 0.15, "Zn48": 0.14, "H255": 0.13}}]}, "end": {"iao_charges": {"H254": -0.65, "H255": -0.62, "Zn52": 1.4, "Zn42": 1.42, "Zn48": 1.43, "Zn34": 1.41}, "localised orbitals over the valence edge of ZnO": [{"eV": 0.34, "spin": "both", "filling": 1.0, "largest_shares": {"H255": 0.19, "H254": 0.18, "O98": 0.07, "O77": 0.06}}]}}, "ends_in_HSE06": {"start": [{"atom": "H254", "bonds_angstrom": {"H255": 0.747}}, {"atom": "H255", "bonds_angstrom": {"H254": 0.747}}, {"atom": "Zn52", "bonds_angstrom": {"O110": 1.999, "O105": 2.024, "Zn48": 2.678}, "bond_angles_degrees": [97.9, 100.3, 148.2]}, {"atom": "Zn42", "bonds_angstrom": {"O100": 1.942, "O83": 2.041, "O75": 2.053, "Zn48": 2.849}, "bond_angles_degrees": [94.1, 96.9, 101.0, 108.6, 108.9, 143.9]}, {"atom": "Zn48", "bonds_angstrom": {"O98": 1.983, "O86": 2.02, "O71": 2.024, "Zn52": 2.678, "Zn42": 2.849}}, {"atom": "Zn34", "bonds_angstrom": {"O74": 1.895, "O77": 1.947, "O66": 1.959}, "bond_angles_degrees": [112.6, 115.6, 118.6]}], "end": [{"atom": "H254", "bonds_angstrom": {"Zn34": 1.652, "Zn42": 1.707}, "bond_angles_degrees": [149.2]}, {"atom": "H255", "bonds_angstrom": {"Zn52": 1.647, "Zn48": 1.767}, "bond_angles_degrees": [136.7]}, {"atom": "Zn52", "bonds_angstrom": {"H255": 1.647, "O110": 1.96, "O105": 1.968, "O203": 2.156}, "bond_angles_degrees": [82.0, 106.4, 112.6, 112.9, 115.4, 126.2]}, {"atom": "Zn42", "bonds_angstrom": {"H254": 1.707, "O83": 1.965, "O75": 1.97, "O100": 1.974}, "bond_angles_degrees": [95.0, 101.9, 108.2, 110.9, 111.0, 128.8]}, {"atom": "Zn48", "bonds_angstrom": {"H255": 1.767, "O98": 1.952, "O71": 1.96, "O86": 1.963}, "bond_angles_degrees": [83.8, 102.6, 107.0, 108.3, 114.4, 138.8]}, {"atom": "Zn34", "bonds_angstrom": {"H254": 1.652, "O77": 1.961, "O74": 1.964, "O66": 1.966}, "bond_angles_degrees": [94.2, 104.1, 108.5, 112.3, 112.8, 124.1]}]}, "near_atoms_in_HSE06_angstrom": {"start": {"H255": [-0.67, 0.74, -1.3], "H254": [-0.68, 1.49, -1.29], "Zn48": [0.13, -1.9, 0.29], "Zn52": [0.95, 0.25, 1.66], "Zn42": [-1.63, 0.34, 0.38], "Zn34": [1.28, 0.53, -1.62], "O110": [1.1, 2.24, 1.76], "Zn47": [0.17, 3.03, 0.24], "O83": [-1.71, 2.38, 0.27], "O75": [-2.63, -0.18, -1.33], "O77": [0.16, -0.17, -3.05], "O66": [1.14, 2.48, -1.44], "O71": [1.03, -2.7, -1.33], "O74": [3.01, -0.2, -1.37], "O86": [-1.7, -2.76, 0.27], "O100": [-2.67, -0.24, 1.92], "Zn26": [-1.75, 0.46, -3.04], "O105": [2.9, -0.26, 1.83], "O98": [1.07, -2.85, 1.76], "O203": [0.11, -0.3, 3.72], "Zn60": [-1.72, 0.38, 3.55], "Zn56": [-2.67, -2.22, 1.9], "Zn62": [0.21, -2.26, 3.45], "O73": [-1.72, 2.46, -3.0], "Zn39": [-2.65, 3.05, -1.34], "Zn29": [0.15, 3.14, -3.04], "Zn61": [0.23, 2.83, 3.46], "Zn37": [3.0, 3.11, -1.33], "Zn20": [1.07, 0.5, -4.67], "Zn28": [3.95, 0.47, -3.0], "Al133": [1.25, 0.2, 5.02], "O194": [1.47, 1.91, 4.64], "Zn58": [3.82, 0.26, 3.5]}, "top, those over 0.1 Å from the start": {"H255": [0.0, 0.0, 0.0], "H254": [-0.34, 0.56, -0.71], "Zn48": [0.2, -1.99, 0.43], "Zn52": [1.02, 0.11, 1.8], "Zn42": [-2.04, 0.56, 0.22], "Zn34": [1.18, 0.62, -1.71], "O110": [1.08, 2.15, 1.74], "O83": [-1.77, 2.47, 0.22], "O75": [-2.73, -0.17, -1.43], "O74": [2.9, -0.16, -1.38], "O105": [3.0, -0.3, 1.88], "O98": [1.14, -3.0, 1.83]}, "end, those over 0.1 Å from the start": {"H255": [0.05, -0.81, 1.4], "H254": [-0.22, 0.12, -0.5], "Zn48": [0.14, -2.21, 0.34], "Zn52": [1.1, 0.27, 2.06], "Zn42": [-1.77, 0.46, 0.14], "Zn34": [1.01, 0.51, -1.52], "O75": [-2.75, -0.18, -1.45], "O74": [2.84, -0.17, -1.35], "O100": [-2.6, -0.2, 1.8], "O98": [1.14, -3.0, 1.82], "O203": [0.12, -0.33, 3.88], "Zn28": [3.81, 0.47, -2.97], "Al133": [1.3, 0.2, 5.11]}}, "run_times": ["r²SCAN relaxation in our DFT code (253 atoms): 73 s on 16 vCPUs (AMD EPYC).", "r²SCAN single point with a search for lower states in our DFT code, 5 runs (252 to 254 atoms): 106 to 261 s each on 16 vCPUs (AMD EPYC, Intel Xeon).", "sketches of the reaction's routes from a model of springs: 5 s on 2 vCPUs (AMD EPYC).", "searches for saddles and their ends with a learned potential, and not DFT (254 atoms): 114 s on one shared H100.", "r²SCAN single point in our DFT code, 2 runs (254 atoms): 73 to 95 s each on 16 vCPUs (AMD EPYC 9755, Intel Xeon 6975P-C).", "r²SCAN relaxation of a reaction's end in our DFT code, 5 runs (252 to 254 atoms): 62 to 228 s each on 16 vCPUs (AMD EPYC, AMD EPYC 9755).", "r²SCAN elastic band in our DFT code (254 atoms): 1,437 s on 16 vCPUs (AMD EPYC).", "HSE06 relaxation in our DFT code (253 atoms): 286 s on 16 vCPUs (AMD EPYC).", "HSE06 single point with a search for lower states in our DFT code (253 atoms): 45 s on one H200.", "HSE06 relaxation of a reaction's end in our DFT code, 3 runs (252 to 254 atoms): 272 to 723 s each on 16 vCPUs (AMD EPYC, AMD EPYC 9755, Intel Xeon).", "HSE06 elastic band in our DFT code (254 atoms): 1,799 s on 32 vCPUs (AMD EPYC).", "HSE06 single point with a search for lower states in our DFT code, 4 runs (252 to 254 atoms): 713 to 1,216 s each on 32 vCPUs (AMD EPYC, Intel Xeon).", "HISS single point with a search for lower states in our DFT code, 4 runs (252 to 254 atoms): 562 to 701 s each on 32 vCPUs (AMD EPYC).", "HISS single point with a search for lower states in our DFT code (253 atoms): 56 s on one H200.", "RPBE single point with a search for lower states in our DFT code, 5 runs (252 to 254 atoms): 68 to 240 s each on 16 vCPUs (AMD EPYC, Intel Xeon).", "r²SCAN+rVV10 single point with a search for lower states in our DFT code, 5 runs (252 to 254 atoms): 120 to 177 s each on 16 vCPUs (AMD EPYC, Intel Xeon, Intel Xeon 6975P-C).", "r²SCAN displacements of hydrogen in our DFT code, 3 runs (254 atoms): 260 to 937 s each on 16 vCPUs (AMD EPYC, Intel Xeon)."]}